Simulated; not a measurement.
{"material": "amorphous SiO₂/largely crystalline HfO₂ with an oxide layer of 75% B and 25% Tm", "family": "dipole layers between amorphous silica and largely crystalline hafnia", "design": {"dopant": "Tm", "codopant": "B", "share": 75}, "added_cations_1e14_per_cm2": {"B": 5.44, "Tm": 1.81}, "method": "Learned potentials made this structure. NEP89 quenched the two films, and PET-MAD relaxed them, and then, with every mass set to 25 u, melted the middle of the stack at 5000 K, held it at 3200 K for 4.5 ps, cooled it to 1400 K in 9 ps and then to 100 K, and relaxed it. r²SCAN in our DFT code at 500 eV (PAW, Γ point, dipole correction) then relaxed it for up to 12 steps, towards 0.12 eV/Å. Atoms tagged 0 stayed where the potentials put them, and those tagged 2 moved as one body. The undoped stacks' and crystalline oxides' values were calculated beforehand in our DFT code, with the same PAW files. A threshold shift is the vacuum step of a blank, which is the same stack with a layer of HfO₂, less this stack's. The learned potential is poor for open 4f shells, so it melted Lu in place of Tm, and only the DFT relaxation tells the two apart. There Tm is trivalent, with its 4f electrons held in the core, so their levels are left out of the gap.", "check_against_measurements": "This method missed its check: for six elements, differences between mean shifts were 0.32 V off, where 0.25 was allowed and predicting no change gives 0.44. That supports a large change's direction, and not its size. The other quantities are unchecked. No measured shift was compared for B. No measured shift was compared for Tm.", "limits": "There is no silicon channel, gate metal or fixed charge, and the layer was put at the interface by hand. The potentials have no explicit long-range electrostatics. PET-MAD's energies favour large dipoles more than r²SCAN's do, so it probably exaggerates differences between layers. The slab's free faces can set its gap. The melt's height is fixed by an assumed volume for each oxide, which the added thickness mostly repeats.", "note": "This is one small glass. Its step scatters from glass to glass by 0.6 to 1.2 V, depending on the layer, so only the mean of many is a prediction. A state's shares are as our DFT code divides it among the atoms, and another division would give other shares.", "caution": "Some of these results are doubtful; see the notes after them.", "zero_of_the_shifts": "The blank only adds HfO₂ to HfO₂, which should shift nothing, yet its vacuum step lies 0.26 ± 0.05 V from that of the stack with no layer, for an unknown cause. So the zero of these shifts is unsure by about that much, and those from the blank were mostly more negative than the measured ones. This layer's mean shift is negative from the blank and positive from the stack with no layer, so the calculation doesn't show which way it moves a threshold.", "threshold_shift_of_all_cells_V": {"mean": -0.228, "standard_error": 0.086, "cells": 127, "mean_from_the_stack_with_no_layer": 0.036}, "r2SCAN": {"vacuum_step_hafnia_less_silica_eV": -1.468, "slab_gap_eV": 4.326, "highest_filled_state_shares": {"O": 0.94, "Si": 0.0, "Hf": 0.04, "B": 0.01, "Tm": 0.0}, "lowest_empty_state_shares": {"O": 0.41, "Si": 0.0, "Hf": 0.59, "B": 0.0, "Tm": 0.0}, "threshold_shift_V": 0.238, "largest_force_left_eV_per_angstrom": 0.074, "dopants": {"B": {"effective_coordination_number": 2.97, "oxygen_bond_angstrom": 1.376, "share_of_its_oxygens_on_Si": 0.06, "share_of_its_oxygens_on_Hf": 0.88}, "Tm": {"effective_coordination_number": 5.31, "oxygen_bond_angstrom": 2.234, "share_of_its_oxygens_on_Si": 0.1, "share_of_its_oxygens_on_Hf": 0.9}}, "Si_O_Si_bridges": 47, "oxygens_on_one_Si": 2, "O_O_bonds": 0}, "structure_from_the_learned_potentials": {"cell_angstrom": [10.5, 10.5, 29.0], "elements": "O Si O O Si Si O O O O O Si O Si O Si O O Si O O O O Si Si O Si O Si O Si O O O Si Si O O Si O O O Si O Si O Si Si Si O O O Si Si O O O Si O O O O O O O Si O O O O O O O O O Hf Hf O O O O O O O O Hf O O O O O O O Hf O O O O O O Hf Hf O O O O Hf O Hf Hf O O O Hf Hf O O O O Hf O O O Hf O Hf O O O Hf Hf Hf O Hf O Hf O Hf Hf Hf Hf O O Hf B O O B O O O B B O O B O Tm O O O Tm O B", "tags": "10000011001001100010110110111100101010111001000100110000111000100000101021221112222212211222121221111221111112211112122111212222222222111122111111111111111111111111", "positions_angstrom": [[8.406, 9.449, 9.723], [5.124, 1.172, 6.326], [5.323, 3.706, 8.664], [8.865, 1.651, 6.029], [7.66, 2.62, 6.548], [10.136, 1.412, 6.999], [7.512, 1.651, 12.499], [3.639, 0.462, 10.493], [8.237, 4.099, 6.295], [4.528, 6.225, 8.67], [0.051, 8.607, 12.36], [8.641, 9.618, 8.156], [7.549, 8.554, 5.304], [3.402, 0.946, 12.026], [2.986, 2.508, 12.065], [0.167, 6.698, 8.69], [8.772, 8.165, 7.454], [3.753, 8.69, 9.131], [2.848, 9.967, 9.493], [9.89, 0.076, 7.877], [9.798, 4.161, 10.278], [4.908, 0.939, 12.681], [0.75, 8.021, 7.894], [9.685, 7.382, 11.65], [1.584, 9.103, 11.934], [2.434, 0.303, 8.189], [7.283, 8.755, 10.662], [8.127, 7.819, 11.672], [2.289, 3.504, 10.986], [3.319, 4.33, 10.068], [5.025, 7.752, 8.714], [9.002, 6.321, 5.485], [6.088, 1.796, 10.382], [10.246, 2.674, 8.027], [9.146, 1.744, 12.332], [6.013, 2.256, 8.861], [9.736, 0.652, 13.343], [3.163, 4.462, 7.266], [10.285, 2.706, 9.694], [1.348, 4.508, 11.843], [6.532, 9.893, 11.488], [3.552, 1.296, 5.945], [1.809, 5.321, 6.964], [2.253, 10.445, 12.654], [9.44, 5.14, 6.514], [1.423, 5.681, 8.517], [2.34, 0.419, 6.58], [10.217, 4.483, 11.845], [8.935, 7.883, 5.845], [7.305, 10.165, 7.431], [1.573, 9.426, 10.346], [9.616, 3.27, 12.729], [4.047, 4.688, 8.658], [1.264, 8.144, 6.344], [5.156, 1.198, 7.964], [0.493, 4.634, 6.244], [6.217, 7.907, 9.801], [6.268, 0.961, 11.761], [9.528, 1.624, 10.691], [9.471, 5.82, 7.991], [0.996, 1.225, 6.174], [10.416, 8.448, 5.441], [9.698, 5.925, 12.363], [2.024, 6.709, 6.098], [6.22, 2.295, 5.836], [6.49, 9.203, 6.383], [7.465, 2.416, 8.152], [5.609, 8.139, 7.238], [10.275, 7.153, 10.164], [2.268, 9.375, 6.057], [1.375, 2.57, 10.02], [5.518, 10.246, 5.648], [4.465, 5.036, 23.646], [4.864, 4.788, 15.551], [6.95, 10.285, 21.878], [8.424, 3.286, 23.265], [9.708, 6.937, 19.431], [5.687, 8.47, 20.053], [0.22, 5.046, 19.945], [1.7, 3.282, 21.88], [4.467, 8.534, 23.643], [6.947, 3.286, 21.883], [9.672, 3.294, 21.678], [4.468, 1.535, 23.643], [1.941, 7.014, 18.926], [5.835, 5.036, 22.173], [4.425, 10.287, 21.686], [2.868, 3.555, 17.602], [0.776, 1.645, 19.94], [1.7, 6.782, 21.882], [2.025, 1.53, 23.693], [9.72, 1.538, 23.632], [4.08, 8.801, 16.132], [0.586, 5.033, 22.165], [8.734, 1.315, 19.295], [7.279, 8.537, 23.694], [2.024, 5.03, 23.695], [5.867, 9.885, 17.905], [3.132, 4.972, 19.681], [5.513, 1.611, 20.117], [0.198, 6.602, 15.576], [0.589, 8.531, 22.162], [4.421, 6.788, 21.687], [5.805, 4.932, 19.999], [9.278, 0.361, 16.758], [10.362, 6.388, 17.647], [5.593, 10.288, 15.939], [1.254, 0.076, 18.265], [6.602, 7.931, 18.267], [0.59, 1.532, 22.162], [7.28, 1.534, 23.693], [4.348, 1.247, 15.693], [6.629, 7.342, 16.225], [9.725, 10.233, 18.8], [4.274, 3.232, 19.489], [2.025, 8.534, 23.693], [3.301, 8.991, 19.241], [6.949, 6.785, 21.883], [1.702, 10.283, 21.876], [1.608, 5.119, 18.207], [0.045, 3.546, 17.802], [4.842, 6.818, 18.031], [9.718, 5.038, 23.639], [9.576, 3.079, 19.557], [9.72, 8.534, 23.634], [8.426, 6.784, 23.266], [4.42, 3.291, 21.688], [9.672, 6.786, 21.677], [7.278, 5.035, 23.696], [3.17, 3.281, 23.272], [8.426, 10.284, 23.263], [5.837, 1.535, 22.171], [9.675, 10.286, 21.677], [3.172, 10.282, 23.269], [0.094, 8.634, 19.959], [4.366, 3.117, 16.378], [3.094, 1.311, 19.288], [3.767, 6.979, 19.695], [3.172, 6.781, 23.272], [5.838, 8.536, 22.171], [4.326, 6.657, 15.868], [8.912, 2.715, 16.272], [7.928, 4.059, 19.292], [4.71, 10.338, 19.582], [9.924, 3.605, 16.53], [3.717, 6.836, 14.025], [1.343, 6.692, 13.986], [7.074, 5.072, 19.471], [2.536, 7.855, 12.28], [8.824, 7.5, 15.094], [7.124, 1.164, 16.108], [2.527, 7.092, 13.444], [1.743, 1.014, 19.151], [7.601, 6.347, 19.199], [8.531, 8.59, 18.465], [7.555, 7.952, 15.385], [10.322, 4.585, 15.693], [2.202, 8.65, 17.361], [2.359, 6.348, 16.531], [7.255, 9.234, 14.959], [5.447, 3.093, 17.945], [9.53, 9.74, 14.878], [0.574, 8.649, 15.949], [8.396, 1.441, 16.431]]}, "structure_after_r2SCAN": {"cell_angstrom": [10.5, 10.5, 29.0], "elements": "O Si O O Si Si O O O O O Si O Si O Si O O Si O O O O Si Si O Si O Si O Si O O O Si Si O O Si O O O Si O Si O Si Si Si O O O Si Si O O O Si O O O O O O O Si O O O O O O O O O Hf Hf O O O O O O O O Hf O O O O O O O Hf O O O O O O Hf Hf O O O O Hf O Hf Hf O O O Hf Hf O O O O Hf O O O Hf O Hf O O O Hf Hf Hf O Hf O Hf O Hf Hf Hf Hf O O Hf B O O B O O O B B O O B O Tm O O O Tm O B", "tags": "10000011001001100010110110111100101010111001000100110000111000100000101021221112222212211222121221111221111112211112122111212222222222111122111111111111111111111111", "positions_angstrom": [[8.417, 9.448, 9.722], [5.124, 1.172, 6.326], [5.323, 3.706, 8.664], [8.865, 1.651, 6.029], [7.66, 2.62, 6.548], [10.136, 1.412, 6.999], [7.556, 1.602, 12.503], [3.691, 0.446, 10.482], [8.237, 4.099, 6.295], [4.528, 6.225, 8.67], [0.181, 8.601, 12.376], [8.641, 9.618, 8.156], [7.549, 8.554, 5.304], [3.466, 0.927, 12.015], [3.041, 2.482, 12.033], [0.167, 6.698, 8.69], [8.772, 8.165, 7.454], [3.753, 8.69, 9.131], [2.868, 9.98, 9.48], [9.89, 0.076, 7.877], [9.88, 4.241, 10.257], [4.968, 0.921, 12.67], [0.75, 8.021, 7.894], [9.756, 7.409, 11.66], [1.682, 9.122, 11.86], [2.434, 0.303, 8.189], [7.306, 8.732, 10.655], [8.195, 7.829, 11.667], [2.312, 3.479, 10.984], [3.315, 4.328, 10.062], [5.025, 7.752, 8.714], [9.002, 6.321, 5.485], [6.118, 1.791, 10.378], [10.246, 2.674, 8.027], [9.163, 1.816, 12.246], [6.013, 2.256, 8.861], [9.954, 0.774, 13.139], [3.163, 4.462, 7.266], [10.299, 2.764, 9.671], [1.386, 4.456, 11.882], [6.55, 9.87, 11.477], [3.552, 1.296, 5.945], [1.809, 5.321, 6.964], [2.33, 10.424, 12.661], [9.44, 5.14, 6.514], [1.423, 5.681, 8.517], [2.34, 0.419, 6.58], [10.265, 4.52, 11.841], [8.935, 7.883, 5.845], [7.305, 10.165, 7.431], [1.545, 9.524, 10.305], [9.544, 3.349, 12.678], [4.047, 4.688, 8.658], [1.264, 8.144, 6.344], [5.156, 1.198, 7.964], [0.493, 4.634, 6.244], [6.233, 7.891, 9.796], [6.315, 0.939, 11.737], [9.451, 1.717, 10.604], [9.471, 5.82, 7.991], [0.996, 1.225, 6.174], [10.416, 8.448, 5.441], [9.819, 5.973, 12.398], [2.024, 6.709, 6.098], [6.22, 2.295, 5.836], [6.49, 9.203, 6.383], [7.465, 2.416, 8.152], [5.609, 8.139, 7.238], [10.31, 7.176, 10.166], [2.268, 9.375, 6.057], [1.375, 2.56, 10.028], [5.518, 10.246, 5.648], [5.041, 5.249, 23.312], [5.368, 5.011, 15.193], [7.525, 10.498, 21.544], [9.0, 3.499, 22.931], [10.246, 7.139, 19.114], [6.235, 8.682, 19.726], [0.774, 5.246, 19.635], [2.275, 3.495, 21.545], [5.043, 8.747, 23.308], [7.522, 3.5, 21.549], [10.247, 3.507, 21.344], [5.043, 1.748, 23.309], [2.468, 7.213, 18.609], [6.41, 5.249, 21.839], [5.0, 10.5, 21.352], [3.444, 3.748, 17.321], [1.332, 1.853, 19.612], [2.275, 6.995, 21.548], [2.601, 1.743, 23.359], [10.295, 1.75, 23.297], [4.565, 8.998, 15.821], [1.162, 5.246, 21.83], [9.269, 1.524, 19.033], [7.855, 8.75, 23.36], [2.6, 5.243, 23.36], [6.376, 10.062, 17.566], [3.682, 5.184, 19.383], [6.059, 1.817, 19.774], [0.635, 6.736, 15.294], [1.165, 8.744, 21.828], [4.996, 7.001, 21.353], [6.368, 5.143, 19.674], [9.779, 0.537, 16.509], [10.885, 6.537, 17.349], [6.068, 10.47, 15.614], [1.782, 0.291, 17.928], [7.121, 8.129, 17.949], [1.165, 1.745, 21.828], [7.856, 1.748, 23.359], [4.839, 1.445, 15.498], [7.071, 7.48, 15.924], [10.258, 10.447, 18.531], [4.844, 3.45, 19.154], [2.601, 8.746, 23.359], [3.824, 9.206, 18.941], [7.524, 6.998, 21.549], [2.278, 10.496, 21.542], [2.17, 5.311, 17.903], [0.615, 3.719, 17.487], [5.344, 7.029, 17.726], [10.294, 5.251, 23.305], [10.115, 3.289, 19.237], [10.295, 8.747, 23.3], [9.001, 6.997, 22.932], [4.995, 3.504, 21.354], [10.248, 6.999, 21.343], [7.853, 5.248, 23.362], [3.746, 3.494, 22.938], [9.001, 10.497, 22.929], [6.412, 1.748, 21.837], [10.251, 10.499, 21.343], [3.747, 10.494, 22.935], [0.65, 8.836, 19.626], [4.919, 3.347, 16.066], [3.64, 1.513, 18.945], [4.293, 7.193, 19.388], [3.747, 6.994, 22.938], [6.413, 8.749, 21.837], [4.806, 6.855, 15.543], [9.399, 2.886, 16.049], [8.485, 4.275, 18.935], [5.244, 10.548, 19.245], [10.438, 3.76, 16.249], [4.166, 7.086, 13.697], [1.805, 6.7, 13.735], [7.625, 5.28, 19.123], [2.756, 7.934, 11.992], [9.256, 7.615, 14.833], [7.642, 1.309, 15.782], [2.933, 7.198, 13.165], [2.291, 1.226, 18.807], [8.141, 6.556, 18.864], [9.055, 8.801, 18.178], [7.986, 8.077, 15.079], [10.804, 4.721, 15.379], [2.702, 8.839, 17.063], [2.88, 6.512, 16.238], [7.7, 9.353, 14.638], [6.023, 3.362, 17.612], [9.95, 9.844, 14.647], [1.045, 8.76, 15.665], [8.898, 1.605, 16.159]]}, "notes_on_the_results": {"known_limit": "Where our DFT code holds a lanthanide's 4f shell in the core, it uses pslibrary's PAW files with an added f projector. That projector was set by agreement with VASP, so a repeat in VASP isn't wholly independent. "}, "run_times": ["melt and quench of 2 cells with the learned potential PET-MAD, 64 runs (164 atoms): 2,099 to 4,952 s each on 4 vCPUs (AMD EPYC, Intel Xeon).", "r²SCAN relaxation in our DFT code, 128 runs (164 atoms): 104 to 811 s each on 16 vCPUs (AMD EPYC, Intel Xeon).", "HSE06 single point in our DFT code, 4 runs (164 atoms): 453 to 1,046 s each on 16 vCPUs (AMD EPYC, Intel Xeon)."]}